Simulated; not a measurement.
{"formula": "Zr0.762Mo0.238S2", "space_group": "P-3m1", "property": "random alloy", "of": {"alloy": "Zr1-xMoxS2", "x": 0.238}, "method": {"name": "r²SCAN+rVV10 on a special quasirandom cell of 63 atoms, at 0 K and without the entropy of mixing; the gap is HSE06's without spin–orbit coupling, from that cell's highest filled level to its lowest empty one", "program": "The DFT code, and icet 4.0 for the arrangement", "known_error": "In our one test on a magnet of a 4d or 5d metal HSE06's gap was about 2 eV wider than the measured one, and in 44 magnetic insulators of 3d metals it missed by 0.7 eV on average."}, "notes": ["The gap is that of one small arrangement, whose outermost levels may lie on a few atoms, so it can differ in a larger cell.", "Without a U, r²SCAN's gap in a compound with moments on an open d shell can be several times too narrow, or missing.", "HSE06 can hold up the moments of an open d shell, and open a false gap in a compound that is really a metal, or make a real gap far too wide.", "The distances are means over each shared site's 6 nearest atoms.", "The formation energy is relative to ω-Zr (lower in r²SCAN+rVV10 than its usual form), bcc Mo and orthorhombic S₈."], "caution": "Some of these results are doubtful; see the notes after them.", "structure": {"cell": {"a": 3.591, "c": 5.865}, "sites": [[{"Zr": 0.762, "Mo": 0.238}, "1a", 0, 0, 0], ["S", "2d", "1/3", "2/3", 0.2488]], "relaxed_in": "r²SCAN+rVV10", "starting_structure": "one between the relaxed ZrS2 and MoS2, both begun in the structure of ZrS2, which is a calculated one from the Materials Project"}, "values": {"band_gap_eV": 0.65, "mixing_energy_meV_per_atom": 39.8, "interaction_parameter_eV_per_shared_site": 0.658, "formation_energy_eV_per_atom": -1.495, "net_spin_moment_μB_per_atom": 0.1, "mean_sizes_of_spin_moments_in_atomic_spheres_μB": {"Mo": 0.7}, "density_g_per_cm3": 3.97, "volume_Å3_per_atom": 21.83, "volume_above_vegards_law_percent": 1.0, "mean_nearest_neighbour_distances_Å": {"Zr–S": 2.56, "Mo–S": 2.48}}, "ground_state": {"method": "r²SCAN+rVV10", "program": "dft", "energy_above_hull_meV_per_atom": 110}, "notes_on_the_results": {"notes": ["Those differ slightly, which adds to the error of any difference between the runs, and can by itself fail a check.", "By a learned potential, MoS2 would distort in this structure and gain 77 meV per atom. Its energy and volume leave that out, while the alloy's cell was free to distort, so the mixing energy may be too low, and the departure from Vegard's law may be the distortion's.", "Among measured and predicted phases the hull is of ZrS2 (P-3m1) and MoS2 (P6_3/mmc), and lies 70 meV per atom below the end members in this structure, from which the mixing energy is taken.", "The mixing energy takes the end members on the cell's own k-points, and would be 39.7 meV per atom with them on their usual meshes. In our tests on small cells of metals, the k-points left errors of up to 4 meV per atom in the mixing energy.", "Neither end member was found to have moments, and the cell was started with parallel spins on Mo. Another cell, which was started without spin, gave a mixing energy of 46.4 meV per atom, at x = 0.238. No other start was tried, so a lower state may exist.", "Two Mo atoms in the cell lie only 2.87 Å apart, against 3.50 for the nearest two of Zr, so its values may be those of bonded pairs.", "The structure is the supercell's average, in ZrS2's symmetry, and the atoms lie up to 0.42 Å from its sites. A learned potential took the relaxation's first steps, and DFT finished it."]}, "run_times": {"this_property": ["r²SCAN+rVV10 single point, 4 runs (3 atoms): from 5 s (144 k-points, spin-polarised) to 21 s (1,680 k-points) on 4 vCPUs (AMD EPYC), summing to 42 s.", "r²SCAN+rVV10 relaxation, 2 runs (3 atoms): 8 s (144 k-points, 7 steps) and 9 s (700 k-points, 4 steps) on 4 vCPUs (AMD EPYC).", "r²SCAN+rVV10 single point with band energies, 2 runs (3 atoms, 144 k-points): 6 s (bands at 127 k-points) and 6 s (bands at 41 k-points) on 4 vCPUs (AMD EPYC).", "The learned potential PET-MAD, first guess at the structure, which DFT may not use (3 atoms): 10 s on 4 vCPUs (AMD EPYC).", "r²SCAN+rVV10 relaxation, 4 runs (3 atoms): from 8 s (375 k-points, 7 steps) to 11 s (972 k-points, 8 steps) on 4 vCPUs (AMD EPYC), summing to 39 s.", "r²SCAN+rVV10 relaxation, 3 runs: from 10 s (3 atoms, 4,356 k-points, 7 steps) to 5.8 min (63 atoms, 36 k-points, spin-polarised, 5 steps) on 16 vCPUs (AMD EPYC), summing to 7.9 min.", "r²SCAN+rVV10 single point, 7 runs: from 4 s (3 atoms, 726 k-points, light settings) to 22 s (3 atoms, 1,680 k-points) on 4 vCPUs (AMD EPYC), summing to 61 s.", "r²SCAN+rVV10 single point, 4 runs: from 7 s (6 atoms, 432 k-points, spin-polarised, light settings) to 8.7 min (63 atoms, 80 k-points, spin-polarised) on 16 vCPUs, summing to 11 min.", "r²SCAN+rVV10 single point with band energies (3 atoms, 1,029 k-points, bands at 452 k-points): 10 s on 4 vCPUs (AMD EPYC).", "r²SCAN+rVV10 single point with band energies, 3 runs (63 atoms, 80 k-points, spin-polarised): from 5.8 min (bands at 15 k-points) to 12 min (bands at 125 k-points) on 16 vCPUs (AMD EPYC), summing to 28 min.", "The learned potential PET-OMat, relaxations of the shaken end members, with the choice of their supercell (63 atoms): 54 s on 4 vCPUs (Intel Xeon).", "icet and the learned potential PET-OMat, search for a special quasirandom structure, and its relaxation to start DFT from (63 atoms): 64 s on 4 vCPUs (AMD EPYC).", "r²SCAN+rVV10 relaxation, unconverged, 2 runs (63 atoms, 36 k-points, 6 steps): 4.0 min and 6.8 min (spin-polarised) on 16 vCPUs (AMD EPYC).", "HSE06 single point with band energies, 2 runs (63 atoms, 4 k-points, spin-polarised): 45 min (bands at 3 k-points) and 3.0 h (bands at 8 k-points) on 32 vCPUs (AMD EPYC).", "PBEsol+U single point, 8 runs (63 atoms, 4 k-points, spin-polarised): 20 to 42 s each on 16 vCPUs (AMD EPYC), summing to 3.7 min.", "PBEsol+U search for the lowest filling of the orbitals (63 atoms, 4 k-points, spin-polarised, light settings): 6.7 min on 16 vCPUs (AMD EPYC).", "HSE06 single point with band energies (63 atoms, 4 k-points, bands at 3 k-points, spin-polarised): 4.5 min on 32 vCPUs (AMD EPYC).", "Together these used 141 vCPU-hours.", "Its runs, timed or not, include those on its pure end members."]}}